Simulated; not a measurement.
{"formula": "Y3Ru2Sn", "space_group": "P4/mmm", "property": "orbital make-up of the electronic states", "method": {"name": "r²SCAN, with Löwdin's projections of the states", "program": "our DFT code", "known_error": "In our tests on 61 crystals, our DFT code and VASP agreed within 0.05 eV on a centre and 1 point on a share nine times in ten, but another choice of orbitals often changes a share by 10 to 60% of itself, and typically moves a centre by 0.1 eV, or by 0.3 for an early metal's d and 0.7 for a metal's p."}, "notes": ["Our DFT code projects the states on free atoms' orbitals, made orthogonal by Löwdin's method, and our own script averages over energy, so counts and shares are approximate.", "A shell's centre is the mean energy of the middle 80% of its filled states, over all its element's atoms, and its marks are the means around their 10% and 90% points. Its count includes its share of the bonds, so a formally empty shell has one too.", "Energies are from the Fermi level, and states are counted down to −12 eV, or −17 for Y 4d, Sn 5s and Sn 5p. A shell may have gaps between its marks, so its centre is a mean and needn't be a level. Weight in a distant band can pull a mark far out, and the centre too.", "Densities of states are of both spins, and are converged to about 5%, except beside narrow peaks and in dips. Those at the Fermi level are averaged over about 0.1 eV, so beside a steep edge they take in its tail.", "The rest of the states lies in shells that aren't named, such as most elements' outer s, or in no orbital, as between the atoms. Most metals' empty p shells aren't projected on, so their neighbours' counts and shares take in part of that weight.", "The d shell of Y is wide enough to take in part of the neighbours' states, so its weight in the filled states and at the Fermi level can be too high.", "These states are calculated without spin–orbit coupling, which would split Sn 5p."], "structure": {"cell": {"a": 3.496, "c": 10.729}, "sites": [["Y", "1a", 0, 0, 0], ["Y", "2g", 0, 0, 0.3043], ["Ru", "2h", 0.5, 0.5, 0.1587], ["Sn", "1d", 0.5, 0.5, 0.5]], "relaxed_in": "r²SCAN", "starting_structure": "a calculated one from the Alexandria database"}, "values": {"filled_shells": {"Y 4d": {"electrons_per_atom": 2.1, "centre_eV": -2.01, "lower_mark_eV": -4.0, "upper_mark_eV": -0.6}, "Ru 4d": {"electrons_per_atom": 7.5, "centre_eV": -1.66, "lower_mark_eV": -2.7, "upper_mark_eV": -0.8}, "Sn 5s": {"electrons_per_atom": 1.4, "centre_eV": -7.75, "lower_mark_eV": -9.2, "upper_mark_eV": -4.2}, "Sn 5p": {"electrons_per_atom": 2.8, "centre_eV": -2.61, "lower_mark_eV": -5.0, "upper_mark_eV": -0.8}}, "states_at_the_fermi_level_per_eV_per_atom": 0.4, "mean_states_per_eV_per_atom_in_ranges_from_the_fermi_level": {"−1.5 to 0 eV": 1.08, "−0.3 to 0 eV": 0.49, "0 to 0.3 eV": 0.38, "0 to 1.5 eV": 0.52}, "shares_at_the_fermi_level_percent": {"Ru 4d": 38, "Y 4d": 33, "Sn 5p": 10, "Sn 5s": 2, "the rest": 16}, "states_at_the_fermi_level_per_eV_per_atom_of_its_element": {"Y 4d": 0.27, "Ru 4d": 0.46, "Sn 5s": 0.05, "Sn 5p": 0.24}}, "ground_state": {"method": "r²SCAN", "program": "our DFT code", "energy_above_hull_meV_per_atom": 87, "magnetic_order": "none"}, "notes_on_the_results": {"notes": ["Within 1.5 eV of the Fermi level the density of states, per eV and atom and averaged over about 0.1 eV, is highest (1.90) at −1.10 eV. It stays above half of that from −2.18 to −0.78 eV, which reaches beyond those 1.5 eV. Within 1.5 eV of the Fermi level it is lowest (0.36) at +0.40 eV."]}, "run_times": {"this_property": ["Our DFT code, r²SCAN single point with density of states (6 atoms, 400 k-points, 2,166-point k-mesh for the density of states): 48 s on 4 vCPUs (AMD EPYC)."]}}